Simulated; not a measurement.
{"formula": "Ca2LaSbO6", "space_group": "Pc", "property": "Mössbauer parameters", "of": {"nucleus": "121Sb"}, "method": {"name": "r²SCAN", "program": "dft", "known_error": "In our tests its isomer shifts missed 16 measured ones by 0.5 mm/s on average, and its quadrupole couplings missed 83 measured ones of various elements, three of them Sb's, by 10% in the median."}, "notes": ["The parameters are for atoms at rest. Velocities are for the γ ray of 37.13 keV. The coupling is eQVzz, for the ground level's tabulated quadrupole moment Q of −543 mb (Stone, IAEA, INDC(NDS)-0833, 2021).", "The isomer shift is against InSb, from the density at the nucleus by a straight line that is fitted to the measured shifts of 16 sites. In our tests that line put InSb itself at +0.47 mm/s, and not at zero. How well it ranks similar crystals hasn't been tested.", "Spin–orbit coupling is left out, which can move the gradients at and beside Sb. In our tests it moved some heavy elements' by next to nothing, and Bi's in Bi₂Se₃ by over half.", "The remaining notes are on the crystal's structure and ground state.", "The gap in r²SCAN is typically 20 to 30% too narrow, by our tests."], "structure": {"cell": {"a": 5.67, "b": 5.891, "c": 9.947, "beta": 124.74}, "sites": [["Ca", "2a", 0, 0.1965, 0], ["Ca", "2a", 0.2312, 0.2475, 0.7476], ["La", "2a", 0.4639, 0.3012, 0.4945], ["Sb", "2a", 0.7293, 0.249, 0.2456], ["O", "2a", 0.0651, 0.0664, 0.2983], ["O", "2a", 0.3927, 0.4312, 0.1938], ["O", "2a", 0.4859, 0.0288, 0.6801], ["O", "2a", 0.6156, 0.2963, 0.0171], ["O", "2a", 0.8511, 0.1983, 0.4758], ["O", "2a", 0.9708, 0.4693, 0.8123]], "relaxed_in": "r²SCAN", "starting_structure": "a calculated one from the Alexandria database"}, "values": {"sites": {"Sb": {"isomer_shift_mm_per_s": 8.23, "quadrupole_coupling_mm_per_s": 1.07, "Vzz_1e21_V_per_m2": -2.43, "asymmetry": 0.63, "Vzz_axis": "at 14° to its shortest bond (to O)"}}}, "ground_state": {"method": "r²SCAN", "program": "dft", "energy_above_hull_meV_per_atom": 0, "magnetic_order": "none"}, "notes_on_the_results": {"notes": ["By Löwdin's projections, Sb's valence shell holds 0.97 s and 1.81 p electrons, of which the p orbital along the axis of Vzz holds 0.60 electrons, and the two across it 0.60 each on average. These counts move charge from anions to cations, so they compare only between sites with like neighbours, and to about 0.03 electron. In our tests an imbalance of under 0.2 electron followed the gradient poorly. In a few test crystals an s electron was worth about −19 mm/s of shift, and a p electron +1."]}, "run_times": {"this_property": ["r²SCAN single point with electric field gradients (20 atoms, 150 k-points): 15 s on 16 vCPUs (AMD EPYC).", "r²SCAN single point (20 atoms, 150 k-points): 27 s on 16 vCPUs (AMD EPYC).", "Together these used 11 vCPU-minutes."]}}